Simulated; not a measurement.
{"formula": "K2UWO6", "space_group": "I4/mmm", "property": "orbital make-up of the electronic states", "method": {"name": "r²SCAN+U (U = 1 eV on uranium and 3 eV on W), with Löwdin's projections of the states", "program": "dft", "known_error": "We haven't tested it with a U on an f shell, and without a U another choice of orbitals often changes a share by 10 to 60% of itself, and typically moves a centre by 0.1 eV, or by 0.3 for an early metal's d and 0.7 for a metal's p."}, "notes": ["The DFT code projects the states on free atoms' orbitals, made orthogonal by Löwdin's method, and our own script averages over energy, so counts and shares are approximate.", "A shell's centre is the mean energy of the middle 80% of its filled states, over all its element's atoms, and its marks are the means around their 10% and 90% points. Its count includes its share of the bonds, so a formally empty shell has one too.", "What a shell has below the lowest energy that is counted, as in the 2s bands of N, O and F, is left out, so its count can be short.", "Energies are from the valence-band top, and states are counted down to −12 eV, or −17 for K 3p. A shell may have gaps between its marks, so its centre is a mean and needn't be a level. Weight in a distant band can pull a mark far out, and the centre too.", "The U lowers the filled states of the shell that it acts on and raises the empty ones, so these figures depend on its size.", "In reality the 5f states of U are much changed by spin–orbit coupling and by correlation, which are left out, so their figures are only a rough guide.", "The shares of the highest filled and the lowest empty state are means over any states that are degenerate with them. Those within 0.3 eV can differ, since a flatter band nearby can outweigh that state.", "The rest of the states lies in shells that aren't named, such as most elements' outer s, or in no orbital, as between the atoms. Most metals' empty p shells aren't projected on, so their neighbours' counts and shares take in part of that weight.", "The d shell of U is wide enough to take in part of the neighbours' states, so its weight in the filled states can be too high.", "These states are calculated without spin–orbit coupling, which would split W 5d.", "The remaining notes are on the crystal's structure and ground state.", "The ground state's moments on uranium are the spins alone, without the orbital moments that spin–orbit coupling brings. The real moments on uranium, and their order, may be quite different, or they may vanish.", "The gap in r²SCAN+U may be too narrow, but a U on Mo or W can also open a gap in a crystal that is really a metal.", "The magnetic orders were compared without spin–orbit coupling, which is strong on W, and can change which is lowest.", "r²SCAN+U can choose the wrong magnetic order, or give one to a crystal that really has none."], "caution": "The crystal's structure or ground state is in some doubt; see the notes after the results.", "values": {"filled_shells": {"K 3p": {"electrons_per_atom": 6.0, "centre_eV": -13.31, "lower_mark_eV": -13.4, "upper_mark_eV": -13.2}, "U 6d": {"electrons_per_atom": 1.6, "centre_eV": -4.63, "lower_mark_eV": -6.5, "upper_mark_eV": -3.1}, "U 5f": {"electrons_per_atom": 2.6, "centre_eV": -2.33, "lower_mark_eV": -4.7, "upper_mark_eV": -0.8}, "W 5d": {"electrons_per_atom": 3.2, "centre_eV": -4.94, "lower_mark_eV": -6.5, "upper_mark_eV": -0.5}, "O 2p": {"electrons_per_atom": 4.8, "centre_eV": -3.85, "lower_mark_eV": -6.0, "upper_mark_eV": -2.3}}, "shares_within_0.3_eV_of_the_valence_band_top_percent": {"W 5d": 49, "O 2p": 34, "U 5f": 10, "U 6d": 5, "the rest": 3}, "shares_within_0.3_eV_of_the_conduction_band_bottom_percent": {"U 5f": 49, "W 5d": 35, "O 2p": 8, "U 6d": 6, "the rest": 3}, "shares_of_the_highest_filled_state_percent": {"W 5d": 46, "O 2p": 37, "U 5f": 11, "U 6d": 4, "the rest": 2}, "shares_of_the_lowest_empty_state_percent": {"U 5f": 62, "W 5d": 29, "O 2p": 6, "the rest": 3}}, "structure": {"cell": {"a": 5.852, "c": 8.306}, "sites": [["K", "4d", 0, 0.5, 0.25], ["U", "2a", 0, 0, 0], ["W", "2b", 0, 0, 0.5], ["O", "4e", 0, 0, 0.2717], ["O", "8h", 0.2554, 0.2554, 0]], "relaxed_in": "r²SCAN+U (U = 1 eV on uranium and 3 eV on W)", "starting_structure": "a calculated one from the Alexandria database"}, "ground_state": {"method": "r²SCAN+U", "program": "dft", "energy_above_hull_meV_per_atom": 42, "magnetic_order": "antiferromagnetic"}, "notes_on_the_results": {"notes": ["The highest energy at which K 3p holds most of the states is −13.22 eV, and the next band begins 6.00 eV above that.", "The remaining notes are on the crystal's structure and ground state.", "The electrons with a U may settle in several states, and this is the lowest that a search found in this cell. An order of f orbitals can distort a crystal far more here than it really does."]}, "run_times": {"this_property": ["r²SCAN+U single point with density of states (20 atoms, 75 k-points, 700-point k-mesh for the density of states, spin-polarised): 77 s on 16 vCPUs (Intel Xeon)."]}}